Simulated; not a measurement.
{"formula": "Hg3SeS2", "space_group": "Cc", "property": "shifts of the vibrations at Γ with pressure", "method": {"name": "harmonic modes at Γ, from force constants by displacements in r²SCAN+rVV10, in cells with 2% less and more volume, with the shape and atoms relaxed", "program": "The DFT code, with our own scripts for the modes and their slopes", "known_error": "In our only test on a metal, Sb, the slope was nearly twice the measured one, while in 14 insulators without moments, half of 62 measured slopes, all under 10 cm⁻¹ per GPa, were met within 0.4."}, "notes": ["A Grüneisen parameter is −d ln ν/d ln V, and a slope is that times the frequency over the bulk modulus, both at zero pressure and 0 K.", "Under 50 cm⁻¹ neither a Grüneisen parameter nor a slope counts as a value, since a small error in the forces can change them much.", "In our tests, two codes' Grüneisen parameters differed by up to 0.15 for lines above 170 cm⁻¹, and mostly by up to 0.4 for those from 90 to 150, and none under 90 was compared. For a line near 90 cm⁻¹ that pressure softens fast, they were −5.9 and −4.4.", "In our tests on 20 non-magnetic metals in r²SCAN, 1.5 times the k-points along each axis changed the highest line's Grüneisen parameter by 3% or less in 18, and by 10 and 14% in the other two.", "The cell's angles change too, so the axes' changes needn't add up to the volume's.", "The k-points can move a metal's low modes far: in our tests a denser mesh raised one by half in one metal, and made a large imaginary one real in another.", "The values leave out spin–orbit coupling."], "caution": "Some of these results are doubtful; see the notes after them.", "values": {"highest_mode_slope_cm-1_per_GPa": 7.9, "highest_mode_gruneisen_parameter": 1.67, "least_gruneisen_parameter_of_modes_from_50_cm-1": 1.1, "modes": [{"frequency_cm-1": 16, "symmetry": "A″", "allowed_in": "Raman and infrared", "gruneisen_parameter": null, "slope_cm-1_per_GPa": null, "kinetic_energy_and_motion": "Hg 87%"}, {"frequency_cm-1": 17, "symmetry": "A′", "allowed_in": "Raman and infrared", "gruneisen_parameter": null, "slope_cm-1_per_GPa": null, "kinetic_energy_and_motion": "Hg 88%"}, {"frequency_cm-1": 18, "symmetry": "A″", "allowed_in": "Raman and infrared", "gruneisen_parameter": null, "slope_cm-1_per_GPa": null, "kinetic_energy_and_motion": "Hg 90%"}, {"frequency_cm-1": 18, "symmetry": "A′", "allowed_in": "Raman and infrared", "gruneisen_parameter": null, "slope_cm-1_per_GPa": null, "kinetic_energy_and_motion": "Hg 92%"}, {"frequency_cm-1": 22, "symmetry": "A″", "allowed_in": "Raman and infrared", "gruneisen_parameter": null, "slope_cm-1_per_GPa": null, "kinetic_energy_and_motion": "Hg 92%"}, {"frequency_cm-1": 22, "symmetry": "A′", "allowed_in": "Raman and infrared", "gruneisen_parameter": null, "slope_cm-1_per_GPa": null, "kinetic_energy_and_motion": "Hg 92%"}, {"frequency_cm-1": 30, "symmetry": "A′", "allowed_in": "Raman and infrared", "gruneisen_parameter": null, "slope_cm-1_per_GPa": null, "kinetic_energy_and_motion": "Hg 94%"}, {"frequency_cm-1": 31, "symmetry": "A″", "allowed_in": "Raman and infrared", "gruneisen_parameter": null, "slope_cm-1_per_GPa": null, "kinetic_energy_and_motion": "Hg 93%"}, {"frequency_cm-1": 31, "symmetry": "A′", "allowed_in": "Raman and infrared", "gruneisen_parameter": null, "slope_cm-1_per_GPa": null, "kinetic_energy_and_motion": "Hg 93%"}, {"frequency_cm-1": 32, "symmetry": "A″", "allowed_in": "Raman and infrared", "gruneisen_parameter": null, "slope_cm-1_per_GPa": null, "kinetic_energy_and_motion": "Hg 94%"}, {"frequency_cm-1": 88, "symmetry": "A″", "allowed_in": "Raman and infrared", "gruneisen_parameter": 1.1, "slope_cm-1_per_GPa": 1.6, "kinetic_energy_and_motion": "Hg 99%"}, {"frequency_cm-1": 88, "symmetry": "A′", "allowed_in": "Raman and infrared", "gruneisen_parameter": 1.3, "slope_cm-1_per_GPa": 1.9, "kinetic_energy_and_motion": "Hg 99%"}, {"frequency_cm-1": 89, "symmetry": "A″", "allowed_in": "Raman and infrared", "gruneisen_parameter": 1.1, "slope_cm-1_per_GPa": 1.6, "kinetic_energy_and_motion": "Hg 97%"}, {"frequency_cm-1": 91, "symmetry": "A″", "allowed_in": "Raman and infrared", "gruneisen_parameter": 1.4, "slope_cm-1_per_GPa": 2.1, "kinetic_energy_and_motion": "Hg 99%"}, {"frequency_cm-1": 92, "symmetry": "A′", "allowed_in": "Raman and infrared", "gruneisen_parameter": 1.3, "slope_cm-1_per_GPa": 2.0, "kinetic_energy_and_motion": "Hg 99%"}, {"frequency_cm-1": 135, "symmetry": "A′", "allowed_in": "Raman and infrared", "gruneisen_parameter": 2.3, "slope_cm-1_per_GPa": 5.2, "kinetic_energy_and_motion": "Se 65%, Hg 21%; stretches Hg–Se"}, {"frequency_cm-1": 137, "symmetry": "A′", "allowed_in": "Raman and infrared", "gruneisen_parameter": 2.5, "slope_cm-1_per_GPa": 5.7, "kinetic_energy_and_motion": "Se 62%, Hg 20%, S 18%; stretches Hg–Se"}, {"frequency_cm-1": 137, "symmetry": "A″", "allowed_in": "Raman and infrared", "gruneisen_parameter": 2.5, "slope_cm-1_per_GPa": 5.8, "kinetic_energy_and_motion": "Se 63%, Hg 20%, S 17%; stretches Hg–Se"}, {"frequency_cm-1": 158, "symmetry": "A″", "allowed_in": "Raman and infrared", "gruneisen_parameter": 2.0, "slope_cm-1_per_GPa": 5.3, "kinetic_energy_and_motion": "Se 83%; stretches Hg–Se"}, {"frequency_cm-1": 162, "symmetry": "A′", "allowed_in": "Raman and infrared", "gruneisen_parameter": 1.9, "slope_cm-1_per_GPa": 5.4, "kinetic_energy_and_motion": "Se 82%; stretches Hg–Se"}, {"frequency_cm-1": 170, "symmetry": "A″", "allowed_in": "Raman and infrared", "gruneisen_parameter": 1.63, "slope_cm-1_per_GPa": 4.7, "kinetic_energy_and_motion": "Se 87%; stretches Hg–Se"}, {"frequency_cm-1": 207, "symmetry": "A′", "allowed_in": "Raman and infrared", "gruneisen_parameter": 2.08, "slope_cm-1_per_GPa": 7.3, "kinetic_energy_and_motion": "S 75%, Se 17%; stretches Hg–S"}, {"frequency_cm-1": 216, "symmetry": "A″", "allowed_in": "Raman and infrared", "gruneisen_parameter": 1.8, "slope_cm-1_per_GPa": 6.6, "kinetic_energy_and_motion": "S 74%, Se 21%; stretches Hg–S"}, {"frequency_cm-1": 221, "symmetry": "A′", "allowed_in": "Raman and infrared", "gruneisen_parameter": 2.0, "slope_cm-1_per_GPa": 7.5, "kinetic_energy_and_motion": "S 75%, Se 18%; stretches Hg–S"}, {"frequency_cm-1": 234, "symmetry": "A″", "allowed_in": "Raman and infrared", "gruneisen_parameter": 1.86, "slope_cm-1_per_GPa": 7.4, "kinetic_energy_and_motion": "S 90%; stretches Hg–S"}, {"frequency_cm-1": 238, "symmetry": "A′", "allowed_in": "Raman and infrared", "gruneisen_parameter": 1.74, "slope_cm-1_per_GPa": 7.0, "kinetic_energy_and_motion": "S 90%; stretches Hg–S"}, {"frequency_cm-1": 249, "symmetry": "A′", "allowed_in": "Raman and infrared", "gruneisen_parameter": 1.76, "slope_cm-1_per_GPa": 7.4, "kinetic_energy_and_motion": "S 93%; stretches Hg–S"}, {"frequency_cm-1": 249, "symmetry": "A″", "allowed_in": "Raman and infrared", "gruneisen_parameter": 1.83, "slope_cm-1_per_GPa": 7.7, "kinetic_energy_and_motion": "S 95%; stretches Hg–S"}, {"frequency_cm-1": 265, "symmetry": "A′", "allowed_in": "Raman and infrared", "gruneisen_parameter": 1.63, "slope_cm-1_per_GPa": 7.3, "kinetic_energy_and_motion": "S 96%; stretches Hg–S"}, {"frequency_cm-1": 267, "symmetry": "A″", "allowed_in": "Raman and infrared", "gruneisen_parameter": 1.6, "slope_cm-1_per_GPa": 7.3, "kinetic_energy_and_motion": "S 95%; stretches Hg–S"}, {"frequency_cm-1": 268, "symmetry": "A′", "allowed_in": "Raman and infrared", "gruneisen_parameter": 1.64, "slope_cm-1_per_GPa": 7.5, "kinetic_energy_and_motion": "S 95%; stretches Hg–S"}, {"frequency_cm-1": 274, "symmetry": "A″", "allowed_in": "Raman and infrared", "gruneisen_parameter": 1.61, "slope_cm-1_per_GPa": 7.5, "kinetic_energy_and_motion": "S 96%; stretches Hg–S"}, {"frequency_cm-1": 279, "symmetry": "A″", "allowed_in": "Raman and infrared", "gruneisen_parameter": 1.67, "slope_cm-1_per_GPa": 7.9, "kinetic_energy_and_motion": "S 97%; stretches Hg–S"}], "bulk_modulus_GPa": 59, "percent_change_of_axes_for_1_percent_of_volume": {"a": 0.33, "b": 0.33, "c": 0.33}}, "structure": {"cell": {"a": 7.319, "b": 12.686, "c": 7.314, "beta": 109.46}, "sites": [["Hg", "4a", 0, 0.0821, 0], ["Hg", "4a", 0.0131, 0.2441, 0.5035], ["Hg", "4a", 0.0138, 0.4093, 0.0145], ["Se", "4a", 0.3844, 0.0843, 0.1299], ["S", "4a", 0.3835, 0.2535, 0.632], ["S", "4a", 0.3836, 0.4171, 0.1302]], "relaxed_in": "r²SCAN+rVV10", "starting_structure": "a calculated one from the Alexandria database"}, "ground_state": {"method": "r²SCAN+rVV10", "program": "dft", "energy_above_hull_meV_per_atom": 38, "magnetic_order": "none"}, "notes_on_the_results": {"notes": ["If it's really a metal, free electrons largely hide the infrared lines.", "The lowest frequency is too near zero to tell whether the crystal would distort, since for such a vibration a real one under 20 cm⁻¹ can't be told from an imaginary one.", "Its harmonic spectrum, by frozen waves, leaves it unsettled whether any mode is imaginary.", "The remaining notes are on the crystal's structure and ground state.", "The ground state's bands, in r²SCAN+rVV10, touch or overlap only slightly, and that functional can close a real gap."]}, "run_times": {"this_property": ["r²SCAN+rVV10 relaxation in a fixed cell, 7 runs (12 atoms, 288 k-points): from 32 s (3 steps) to 1.9 min (4 steps) on 16 vCPUs, summing to 9.1 min.", "r²SCAN+rVV10 finite-difference Γ-point phonons with their ground state, 3 runs (12 atoms, 288 k-points): 39 to 42 min each on 16 vCPUs (Intel Xeon), summing to 2.0 h.", "Together these used 35 vCPU-hours."]}}